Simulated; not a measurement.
{"formula": "BaZn2Si2O7", "space_group": "Cmcm", "property": "point defect", "of": {"defect": "Li on Zn's site"}, "method": {"name": "HSE06 supercell at one k-point, with the atoms held where r²SCAN left them after a search in PBEsol, and corrected for its size", "program": "VASP 6.6.1, with our DFT code for the band gap and the permittivities, and pydefect 0.10.1 for the correction", "known_error": "Only two deep acceptors' levels were checked, which were 0.06 and 0.13 eV deeper than measured; it binds localised holes less deeply than our study in r²SCAN, by up to 2 eV in the widest gaps."}, "notes": ["Charges from +1 to −1 were calculated, in a supercell of 72 atoms whose images lie 10.1 Å apart. There, at one mean-value k-point, away from Γ, VASP relaxed seven defect structures with PBEsol, and then, with r²SCAN, the best at each charge that the defect held. A relaxation stops, often at its first step in the second functional, once it is predicted to gain under 4 meV more in the first or 8 meV in the second, and that gain is counted. One that runs out of steps may have up to 50 meV left. The size correction (after Kumagai and Oba) uses a static permittivity of 8.1 to 10.4 by axis.", "Only the nearest neighbours are listed, so longer bonds may be left out.", "The remaining notes are on the crystal's structure and ground state.", "The gap in r²SCAN is typically 20 to 30% too narrow, by our tests."], "caution": "Some of these results are doubtful; see the notes after them.", "structure": {"cell": {"a": 12.96, "b": 7.838, "c": 6.625}, "sites": [["Ba", "4c", 0, 0.2335, 0.25], ["Zn", "8e", 0.2747, 0, 0], ["Si", "8g", 0.1187, 0.7962, 0.25], ["O", "4c", 0, 0.881, 0.25], ["O", "8g", 0.1929, 0.9663, 0.25], ["O", "16h", 0.1317, 0.3104, 0.5445]], "relaxed_in": "r²SCAN", "starting_structure": "a calculated one from the Materials Project"}, "values": {"host_band_gap_eV": 5.27, "stable_charges": [0, -1], "further_charges_may_be_stable": true, "transition_levels": [{"charges": "0/-1", "above_valence_band_eV": 0.7, "below_conduction_band_eV": 4.57}]}, "ground_state": {"method": "r²SCAN", "program": "our DFT code", "energy_above_hull_meV_per_atom": 0, "magnetic_order": "none"}, "notes_on_the_results": {"notes": ["VASP then ran HSE06 on two of the defect's structures and on the perfect cell, with the atoms held. Those are the states that were stable in r²SCAN or might become so, and the hybrid hasn't tested any other charge. The valence-band top is the perfect cell's highest level, moved by r²SCAN's step from its k-point to the true top, and the gap of 5.3 eV is HSE06's by our DFT code.", "As the Fermi level rises through the gap, the defect's charge goes from 0 to −1. (0/−1) lies 0.70 eV above the valence-band top and 4.57 eV below the conduction-band bottom. No positive state was found to be stable in the gap (but no starting structure put a second hole into the first one's distortion).", "Counting from the valence-band top, the study from r²SCAN's energies, in the same gap, has (0/−1) at 1.45 eV. That study's energy at a charge of 0 isn't plain r²SCAN's, whose self-interaction tends to spread a carrier. The trapped hole's energy is taken from its orbital, as calculated in the same structure without that carrier.", "At a charge of −1, it has 4 O at 1.93 to 2.04 Å, where Zn had 4 O at 1.94 to 1.98 Å. At a charge of 0, with one unpaired electron and 75% of the atoms' spin on one O, it has 4 O at 1.90 to 2.09 Å, where Zn had 4 O at 1.94 to 1.98 Å.", "With self-interaction taken out, the study in r²SCAN traps a hole 1.45 eV from the valence-band top, at a charge of 0. Methods can differ by half an eV or more on such a carrier, even on one structure.", "HSE06 often makes so wide a gap too narrow, by a few tenths of an eV or, in the widest, by over 2 eV, so levels may lie further from one edge or both than is given, and one just inside the true gap may be missed.", "The remaining notes are on the crystal's structure and ground state.", "The crystal's relaxation began in space group Cmc2_1 with 24 atoms in the primitive cell, and ended within 0.03 Å of the higher symmetry of space group Cmcm."]}, "run_times": {"this_property": ["Our DFT code, r²SCAN single point (24 atoms, 36 k-points): 12 s on 4 vCPUs (AMD EPYC).", "Our DFT code, HSE06 single point with band energies (24 atoms, 3×3×3 k-mesh, bands at 1 k-point): 62 s on 16 vCPUs (AMD EPYC).", "Our DFT code, r²SCAN single point with band energies (24 atoms, 64 k-points, bands at 4 k-points): 19 s on 4 vCPUs (AMD EPYC).", "Our DFT code, r²SCAN DFPT Γ-point phonons, permittivity and Born charges with their ground state (24 atoms, 36 k-points, further k-points of its own for the field's response): 44 s on 16 vCPUs (AMD EPYC).", "pydefect, finite-size charge corrections, 13 runs: 2 to 5 s each on 4 vCPUs, summing to 43 s.", "Its runs, timed or not, include those on the perfect crystal, and the semilocal search for the defect's structures."]}}